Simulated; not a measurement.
{"formula": "Gd3Si2S8Br", "space_group": "C2/c", "property": "Bader charges", "method": {"name": "r²SCAN, with Bader's analysis of the density", "program": "our DFT code", "known_error": "In our tests on over 100 crystals, our DFT code's and VASP's mean charges of an element differed by 0.01 e in the median, and by about 0.3 e at most, in perchlorates, where our DFT code's match a calculation with all the electrons."}, "notes": ["A Bader charge is not an oxidation state: in a salt it's usually smaller, and in an alloy it also counts how the atoms share the space.", "Our own script averages the atoms' charges, and gives any maximum of the density on a bond between two like atoms of a non-metal or metalloid to those atoms.", "The remaining notes are on the crystal's structure and ground state.", "The gap in r²SCAN is typically 20 to 30% too narrow, by our tests.", "r²SCAN can choose the wrong magnetic order, or give one to a crystal that really has none."], "caution": "The crystal's structure or ground state is in some doubt; see the notes after the results.", "values": {"mean_charges_e": {"Gd": 2.0, "Si": 2.73, "S": -1.35, "Br": -0.68}, "mean_basin_volumes_Å3": {"Gd": 16.9, "Si": 5.2, "S": 27.2, "Br": 35.8}}, "structure": {"cell": {"a": 15.744, "b": 7.526, "c": 10.809, "beta": 100.19}, "sites": [["Gd", "4e", 0, 0.1335, 0.25], ["Gd", "8f", 0.2011, 0.3747, 0.6801], ["Si", "8f", 0.1569, 0.0372, 0.0227], ["S", "8f", 0.0678, 0.1693, 0.5315], ["S", "8f", 0.1421, 0.2559, 0.1398], ["S", "8f", 0.1442, 0.0959, 0.8293], ["S", "8f", 0.2175, 0.4352, 0.4121], ["Br", "4e", 0, 0.5139, 0.25]], "relaxed_in": "r²SCAN", "starting_structure": "a measured one from the Crystallography Open Database"}, "ground_state": {"method": "r²SCAN", "program": "our DFT code", "energy_above_hull_meV_per_atom": 4, "magnetic_order": "antiferromagnetic", "kind_of_order_is_decided_in_this_method": false}, "notes_on_the_results": {"notes": ["The remaining notes are on the crystal's structure and ground state.", "The magnetic order is undecided, since the lowest states are too close to rank with confidence."]}, "run_times": {"this_property": ["Our DFT code, r²SCAN single point with Bader charges (28 atoms, 72 k-points, spin-polarised): 2.5 min on 16 vCPUs (AMD EPYC)."]}}